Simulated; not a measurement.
{"formula": "Rb3CoO2", "space_group": "Pnma", "property": "Bader charges", "method": {"name": "r²SCAN, with Bader's analysis of the density", "program": "our DFT code", "known_error": "In our tests on over 100 crystals, our DFT code's and VASP's mean charges of an element differed by 0.01 e in the median, and by about 0.3 e at most, in perchlorates, where our DFT code's match a calculation with all the electrons."}, "notes": ["A Bader charge is not an oxidation state: in a salt it's usually smaller, and in an alloy it also counts how the atoms share the space.", "Our own script averages the atoms' charges, and gives any maximum of the density on a bond between two like atoms of a non-metal or metalloid to those atoms.", "The remaining notes are on the crystal's structure and ground state.", "r²SCAN can choose the wrong magnetic order, or give one to a crystal that really has none."], "caution": "The crystal's structure or ground state is in some doubt; see the notes after the results.", "structure": {"cell": {"a": 12.318, "b": 7.671, "c": 6.193}, "sites": [["Rb", "4c", 0.1022, 0.25, 0.2227], ["Rb", "8d", 0.1367, 0.0007, 0.6848], ["Co", "4c", 0.3808, 0.25, 0.6952], ["O", "4c", 0.2851, 0.25, 0.4862], ["O", "4c", 0.4703, 0.25, 0.9139]], "relaxed_in": "r²SCAN", "starting_structure": "a measured one from the Crystallography Open Database"}, "values": {"mean_charges_e": {"Rb": 0.78, "Co": 0.32, "O": -1.33}, "mean_basin_volumes_Å3": {"Rb": 27.4, "Co": 28.3, "O": 17.9}}, "ground_state": {"method": "r²SCAN", "program": "our DFT code", "energy_above_hull_meV_per_atom": 0, "magnetic_order": "antiferromagnetic"}, "notes_on_the_results": {"notes": ["The remaining notes are on the crystal's structure and ground state.", "Without a U, the gap in r²SCAN of a compound with moments on an open d shell can be several times too narrow."]}, "run_times": {"this_property": ["Our DFT code, r²SCAN single point with Bader charges (24 atoms, 90 k-points, spin-polarised): 2.4 min on 16 vCPUs (Intel Xeon)."]}}